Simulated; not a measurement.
{"formula": "KLi2AsSe4", "space_group": "I-42m", "property": "effective masses", "method": {"name": "r²SCAN+rVV10 without spin–orbit coupling or phonons, as the bare bands' conductivity masses, averaged over each edge's carriers at 300 K", "program": "The DFT code and BoltzTraP2 26.3.1", "known_error": "In our tests against HSE06 with spin–orbit coupling, r²SCAN's mean masses were 8% off for the electrons of 12 semiconductors and 13% off for the holes of nine, which were mostly too light."}, "notes": ["A carrier's mass is the harmonic mean over directions.", "The distance to the next band is the least at one k-point, among the states within 0.1 eV of the edge.", "Coordinates of k are in the reciprocal axes of the conventional cell.", "The remaining notes are on the crystal's structure and ground state.", "The gap in r²SCAN+rVV10 is typically 20 to 30% too narrow, by our tests."], "structure": {"cell": {"a": 6.912, "c": 8.443}, "sites": [["K", "2a", 0, 0, 0], ["Li", "4d", 0, 0.5, 0.25], ["As", "2b", 0, 0, 0.5], ["Se", "8i", 0.1954, 0.1954, 0.343]], "relaxed_in": "r²SCAN+rVV10", "starting_structure": "a calculated one from the Alexandria database"}, "values": {"electron_mass_mₑ": 0.52, "electron_masses_by_direction_mₑ": {"in the ab plane": 0.55, "along c": 0.47}, "electron_density_of_states_mass_mₑ": 0.51, "effective_density_of_conduction_states_at_300_K_per_cm3": 9.1e+18, "conduction_bottom_at": "zone-boundary point k = (0, 0, 1)", "distance_to_the_next_conduction_band_eV": 2.42, "hole_mass_mₑ": 1.6, "hole_masses_by_direction_mₑ": {"in the ab plane": 1.6, "along c": 1.5}, "hole_density_of_states_mass_mₑ": 1.5, "effective_density_of_valence_states_at_300_K_per_cm3": 4.5e+19, "valence_top_at": "zone-boundary point k = (0, 0, 1)", "distance_to_the_next_valence_band_eV": 0.06}, "ground_state": {"method": "r²SCAN+rVV10", "program": "dft", "energy_above_hull_meV_per_atom": 0, "magnetic_order": "none"}, "run_times": {"this_property": ["r²SCAN+rVV10 single point with band energies (8 atoms, 75 k-points, bands at 40 k-points): 21 s on 4 vCPUs (Intel Xeon).", "r²SCAN+rVV10 single point with band energies, 4 runs (8 atoms, 75 k-points): from 9 s (bands at 95 k-points) to 18 s (bands at 320 k-points) on 16 vCPUs (Intel Xeon), summing to 58 s.", "BoltzTraP2, band interpolation and Boltzmann transport (8 atoms, 4 bands, 242 irreducible k-points): 7 s on 4 vCPUs (Intel Xeon).", "Together these used 17 vCPU-minutes."]}}